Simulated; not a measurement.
{"formula": "Sr(OH)2", "space_group": "Pnma", "property": "relaxed structure and ground state", "method": {"name": "r²SCAN0", "program": "dft", "in_general": "The crystal is relaxed with density functional theory in a plane-wave PAW code, using r²SCAN0, a hybrid of r²SCAN with a quarter of exact exchange, with spin. DFT starts from a learned potential's guess (PET-MAD or PET-OMat) where that lies near the starting structure, and from the starting structure too where the guess goes far. A few collinear magnetic orders are tried wherever a moment survives, and the relaxation keeps the starting symmetry unless such an order lowers it. All this is at 0 K, for perfectly ordered crystals, without zero-point energy, spin–orbit coupling, a Hubbard U or long-range dispersion forces. Here r²SCAN relaxes each crystal first and searches its magnetic orders. r²SCAN0 then relaxes it again on a coarser k-mesh, and its energy is corrected to the usual mesh by the change that r²SCAN shows between the two. In HSE06, where we tested it, that leaves an error of about 2 meV per atom in an insulator, and up to 20 in a metal. Where both functionals give a crystal no moments and a gap of over 0.15 eV, and r²SCAN shows that the coarser mesh displaces its structure, that is corrected in the same way."}, "values": {"volume_Å3_per_atom": 11.54, "density_g_per_cm3": 3.5, "formation_energy_eV_per_atom": -1.992, "band_gap_eV": 7.04, "least_direct_gap_eV": 7.2, "magnetic_order": "none"}, "structure": {"cell": {"a": 9.812, "b": 3.904, "c": 6.027}, "sites": [["Sr", "4c", 0.1602, 0.25, 0.101], ["O", "4c", 0.3729, 0.25, 0.8694], ["O", "4c", 0.3942, 0.25, 0.3471], ["H", "4c", 0.4094, 0.25, 0.1895], ["H", "4c", 0.4702, 0.25, 0.8724]], "relaxed_in": "r²SCAN0", "starting_structure": "a calculated one from the Materials Project", "before_relaxation": {"space_group": "Pnma", "cell": {"a": 9.838, "b": 3.913, "c": 6.011}, "sites": [["Sr", "4c", 0.1595, 0.25, 0.1024], ["O", "4c", 0.3752, 0.25, 0.8731], ["O", "4c", 0.3937, 0.25, 0.3457], ["H", "4c", 0.4079, 0.25, 0.1849], ["H", "4c", 0.4735, 0.25, 0.8713]]}}, "notes_on_the_results": {"notes": ["Relaxed Sr(OH)₂: space group Pnma, 20 atoms in the primitive cell, 11.54 Å³ per atom, 3.50 g/cm³", "Neighbours: Sr has 7 O at 2.51 to 2.73 Å. O1 has 1 H at 0.96 Å and 3 Sr (1 at 2.51 and 2 at 2.56 Å). O2 has 1 H at 0.96 Å and 4 Sr (2 at 2.54, 1 at 2.63 and 1 at 2.73 Å). H1 has 1 O at 0.96 Å, and faces 1 O at 1.96 Å (O–H···O 161°). H2 has 1 O at 0.96 Å, and faces 2 O at 2.71 Å (O–H···O 119°). The shortest Sr–Sr distance is 3.90 Å.", "Formation energy: −1.992 eV per atom, from fcc Sr (space group Fm-3m, ferromagnetic in the lowest state that our search found in r²SCAN0, unlike the real metal), O₂ molecules and H₂ molecules.", "Magnetism: no moments.", "r²SCAN had relaxed the crystal to 11.63 Å³ per atom.", "Band gap (r²SCAN0): 7.04 eV, indirect, from the zone-boundary point k = (0, 0, 0.5) to Γ. The least direct gap is 7.20 eV, at Γ. On this structure r²SCAN's gap is 4.83 eV, and its least direct gap is 4.99 eV. Here k is in the reciprocal axes of the conventional cell."]}, "run_times": {"this_calculation": ["r²SCAN single point, 4 runs (20 atoms): from 4 s (18 k-points) to 22 s (168 k-points) on 4 vCPUs, summing to 46 s.", "r²SCAN relaxation (20 atoms, 40 k-points, 6 steps): 13 s on 4 vCPUs (AMD EPYC).", "r²SCAN0 relaxation (20 atoms, 18 k-points, 5 steps): 17 s on 16 vCPUs (AMD EPYC).", "r²SCAN single point with band energies (20 atoms, 40 k-points, bands at 78 k-points): 5 s on 16 vCPUs (AMD EPYC).", "r²SCAN single point with band energies, 2 runs (20 atoms, 40 k-points): 5 s (bands at 7 k-points) and 6 s (bands at 15 k-points) on 4 vCPUs (AMD EPYC).", "r²SCAN0 single point with band energies (20 atoms, 30 k-points, bands at 2 k-points): 12 s on 16 vCPUs (AMD EPYC).", "Together these used 14 vCPU-minutes."]}}